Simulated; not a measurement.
{"formula": "Mg3Ni8In", "space_group": "R3m", "property": "Bader charges", "method": {"name": "r²SCAN, with Bader's analysis of the density", "program": "our DFT code", "known_error": "In our tests on over 100 crystals, our DFT code's and VASP's mean charges of an element differed by 0.01 e in the median, and by about 0.3 e at most, in perchlorates, where our DFT code's match a calculation with all the electrons."}, "notes": ["Sites are numbered by element in the order of the structure's list, and are given only where an element's atoms differ by 0.05 e or more.", "A Bader charge is not an oxidation state: in a salt it's usually smaller, and in an alloy it also counts how the atoms share the space.", "Our own script averages the atoms' charges, and gives any maximum of the density on a bond between two like atoms of a non-metal or metalloid to those atoms.", "Electrons between the atoms, as in an electride, count as an atom's unless the density has a maximum there."], "caution": "The crystal's structure or ground state is in some doubt; see the notes after the results.", "values": {"mean_charges_e": {"Mg": 1.6, "Ni": -0.64, "In": 0.32}, "charges_of_unlike_sites_e": {"Ni1": -0.49, "Ni2": -0.78, "Ni3": -0.58, "Ni4": -0.7}, "mean_basin_volumes_Å3": {"Mg": 5.6, "Ni": 15.2, "In": 17.6}}, "structure": {"cell": {"a": 4.791, "c": 23.51}, "sites": [["Mg", "3a", 0, 0, 0], ["Mg", "3a", 0, 0, 0.1243], ["Mg", "3a", 0, 0, 0.4977], ["Ni", "3a", 0, 0, 0.3114], ["Ni", "3a", 0, 0, 0.8112], ["Ni", "9b", 0.1663, 0.8337, 0.8943], ["Ni", "9b", 0.1669, 0.8331, 0.3949], ["In", "3a", 0, 0, 0.6232]], "relaxed_in": "r²SCAN", "starting_structure": "a calculated one from the Alexandria database"}, "ground_state": {"method": "r²SCAN", "program": "our DFT code", "energy_above_hull_meV_per_atom": 20, "magnetic_order": "ferromagnetic", "kind_of_order_is_decided_in_this_method": false}, "notes_on_the_results": {"notes": ["The remaining notes are on the crystal's structure and ground state.", "The magnetic order is undecided, since the lowest states are too close to rank with confidence. DFT often gives a metal weak moments that the real one lacks, so this one's may not be real."]}, "run_times": {"this_property": ["Our DFT code, r²SCAN single point with Bader charges (12 atoms, 784 k-points, spin-polarised): 77 s on 16 vCPUs (AMD EPYC)."]}}